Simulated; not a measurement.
{"material": "amorphous Si₇₃C₂₇ at 2.223 g/cm³", "nominal_atomic_percent": {"C": 27.0, "Si": 73.0}, "how_its_cells_were_made": "Learned potentials (NEPs) cooled 6 melts of about 100 atoms (starting temperature 3100 to 3400 K) at 6.7 to 430 K/ps, at the stated density. Of several coolings of each, the amorphous one of lowest energy was annealed by the learned potential PET-MAD. The amorphous ones were 6 from the NEP fitted to PBEsol. VASP, in r²SCAN+rVV10 without spin, then relaxed each glass's atoms at 0 K. Springs hindered gas molecules from forming while it was hot. The density is an input. So fast a quench leaves far more dangling bonds than a real film has, and the composition may really crystallise or unmix.", "cell": "Number 5 of 6. One cell's values scatter about the glass's.", "atoms_in_the_cell": {"C": 27, "Si": 73}, "structure": {"method": "A learned potential's quench, last relaxed in r²SCAN+rVV10 by our DFT code.", "cubic_cell_side_angstrom": 12.105, "positions_angstrom": {"C": [[11.68, 11.01, 1.2], [6.73, 3.01, 11.96], [4.79, 5.65, 11.77], [6.16, 8.2, 10.44], [4.71, 8.7, 7.71], [6.51, 10.99, 9.02], [1.22, 8.78, 11.76], [4.84, 6.25, 5.73], [2.47, 7.92, 4.45], [4.94, 0.88, 10.73], [7.68, 7.16, 7.18], [1.87, 11.89, 11.63], [7.53, 6.35, 4.05], [2.28, 9.88, 2.23], [3.21, 7.33, 10.03], [3.81, 10.17, 10.17], [5.06, 11.28, 2.62], [2.24, 6.54, 1.63], [8.05, 0.89, 10.89], [7.83, 0.85, 1.97], [5.31, 8.8, 3.65], [4.96, 6.47, 2.68], [9.87, 2.75, 0.38], [5.59, 5.8, 8.69], [7.35, 8.11, 1.24], [4.29, 8.61, 0.6], [6.69, 10.68, 0.18]], "Si": [[2.09, 9.59, 5.37], [7.93, 7.48, 10.28], [5.08, 4.58, 2.55], [8.24, 9.86, 1.14], [1.73, 6.41, 7.24], [10.75, 6.17, 1.32], [6.58, 11.83, 10.75], [3.55, 11.81, 10.87], [0.86, 11.43, 10.01], [10.04, 8.63, 4.73], [11.32, 0.9, 9.5], [8.31, 10.83, 8.34], [8.77, 8.43, 8.28], [7.34, 2.53, 10.22], [6.54, 7.5, 2.86], [8.33, 4.54, 3.45], [6.26, 12.1, 1.46], [4.16, 9.67, 2.16], [3.0, 2.93, 0.59], [2.59, 4.65, 2.32], [8.76, 0.63, 3.52], [3.46, 5.0, 6.47], [6.12, 10.41, 3.98], [5.67, 7.12, 7.22], [9.62, 4.41, 5.45], [1.85, 6.05, 10.46], [4.05, 6.81, 1.09], [11.91, 9.37, 10.58], [3.07, 8.78, 11.22], [2.57, 10.43, 8.68], [11.22, 2.38, 7.59], [8.94, 2.62, 6.96], [5.82, 0.03, 7.62], [4.08, 10.33, 6.78], [6.13, 5.29, 4.78], [8.26, 6.64, 0.41], [11.3, 2.49, 11.34], [8.72, 3.89, 8.93], [5.0, 6.71, 10.24], [1.91, 11.19, 3.57], [4.49, 4.19, 8.63], [11.2, 8.18, 8.52], [1.23, 10.36, 0.72], [7.5, 5.86, 8.66], [9.43, 11.85, 10.26], [10.1, 3.81, 1.86], [11.75, 3.2, 5.33], [0.12, 6.01, 8.86], [10.37, 10.46, 0.01], [11.09, 3.99, 9.36], [5.23, 1.86, 0.24], [5.41, 9.51, 9.31], [7.88, 0.5, 6.38], [8.27, 1.86, 0.45], [8.57, 10.38, 3.53], [12.01, 8.7, 6.26], [11.51, 7.51, 3.22], [6.33, 4.74, 0.47], [1.05, 6.75, 4.97], [6.38, 3.15, 4.09], [1.75, 4.45, 4.66], [4.26, 7.37, 4.26], [4.18, 0.07, 4.03], [10.84, 2.0, 3.41], [1.21, 1.41, 0.35], [2.96, 8.12, 8.34], [5.34, 1.91, 9.06], [3.47, 4.45, 10.93], [6.04, 8.9, 0.06], [8.65, 6.75, 5.55], [1.72, 8.1, 2.74], [0.11, 0.34, 2.26], [0.9, 6.92, 0.29]]}}, "density": {"method": "It's an input.", "g_per_cm3": 2.22}, "pressure": {"method": "The static pressure at that density, in r²SCAN+rVV10 by our DFT code.", "known_error": "It was within 1.5 GPa of VASP's in 19 films. It depends on the quench, and isn't a prediction of a deposited film's stress.", "gpa": -6.4}, "thermal_conductivity": {"method": "Calculated by the harmonic theory of Allen and Feldman, in r²SCAN+rVV10 without spin, by our plane-wave PAW DFT code. That relaxed the cell's atoms again at its volume, to 0.003 eV/Å, and found its force constants by perturbation theory, at 500 eV and the k-point (¼, ¼, ¼). They were interpolated to 4×4×4 wavevectors. The long-ranged forces of the Born charges are left out in this cell, where the filled and empty levels at that k-point, which may be a defect's, lie within 0.5 eV, and the levels there are smeared by 0.05 eV. A mode's diffusivity sums its couplings to the others by the heat flux, and we gave that sum's delta function a Gaussian's standard deviation of 1.2 meV, which is four spacings of the lower half of the modes. The modes have Bose–Einstein statistics, and the structure is frozen at every temperature. Anharmonicity, the long free paths of sound waves, any electrons' heat and a film's interfaces are left out.", "known_error": "It failed its check, and can read far too low. For 17 films of silicon nitride, silicon and carbon at room temperature, it gave a median 0.7 of the measured value, and 0.4 to 1.0 for eight in ten. It told them apart no better than one constant does. Hydrogenated silicon came out at a third of the measured value, and a bulk diamond-like carbon at under a tenth. Three carbon films read 0.8 to 1.5 at room temperature, and 0.4 to 0.9 at 100 K.", "cautions": ["Some of these results are doubtful; see the notes after them."], "at_300_k_w_per_m_k": 0.663, "along_x_y_and_z_at_300_k_w_per_m_k": [0.683, 0.616, 0.691], "by_temperature_w_per_m_k": {"100 K": 0.348, "150 K": 0.491, "200 K": 0.577, "250 K": 0.63, "300 K": 0.663, "400 K": 0.702, "500 K": 0.721, "600 K": 0.733}, "notes_on_the_results": {"cautions": ["In this cell, halving or doubling the Gaussian changes the value at 100 K by 13%."]}}, "notes_on_the_results": {"remarks": ["The cells that count have small voids, as 3% of their volume lies over 2.5 Å from any atom."]}, "run_times": ["r²SCAN+rVV10 relaxation, perturbation theory and Allen–Feldman sums in our DFT code (100 atoms): 684 s on 16 vCPUs (AMD EPYC)."]}